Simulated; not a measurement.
{"formula": "BaBi2Al2O7", "space_group": "R32", "property": "second-order optical susceptibility", "method": {"name": "r²SCAN perturbation theory to third order, for the electrons at low frequency with the ions held", "program": "The DFT code, with our own scripts for the figures over directions", "known_error": "In our tests on 17 crystals with gaps over 1.5 eV in r²SCAN, a main entry was typically 15% from the one measured with infrared light and at worst 3 times it, in NaNO₂, and small entries were far rougher."}, "notes": ["The response has local fields but no excitons, and keeps r²SCAN's own gap, which is about 3.9 eV on its k-mesh, though a mesh can miss the band edges.", "d is half of χ⁽²⁾, in Voigt's notation with x along a and z along c. Symmetry, and Kleinman's at low frequency, gives the entries that aren't listed, and all change sign in the inverted crystal.", "A powder's d is Kurtz and Perry's root mean square over orientations, which ignores phase matching. The largest d is a size, without its sign.", "Miller's ratio is the powder's d over the cube of the mean linear susceptibility.", "The tests that give the known error had no compound of Bi.", "The values leave out spin–orbit coupling.", "The remaining notes are on the crystal's structure and ground state.", "With spin–orbit coupling a gap in r²SCAN is usually too narrow, so it needn't be nearer the real one than the gap without."], "values": {"powder_d_pm_per_V": 2.91, "largest_d_with_pump_and_harmonic_polarised_alike_pm_per_V": 4.22, "light_polarised_for_that_d": "along a", "d_pm_per_V": {"d11": 4.22}, "refractive_indices_for_light_polarised": {"across c": 1.876, "along c": 1.755}, "miller_ratio_pm_per_V": 0.218}, "structure": {"cell": {"a": 5.523, "c": 24.166}, "sites": [["Ba", "3a", 0, 0, 0], ["Bi", "6c", 0, 0, 0.2168], ["Al", "6c", 0, 0, 0.4281], ["O", "3b", 0, 0, 0.5], ["O", "18f", 0.0088, 0.3967, 0.0703]], "relaxed_in": "r²SCAN", "starting_structure": "a calculated one from the Open Quantum Materials Database"}, "ground_state": {"method": "r²SCAN", "program": "dft", "energy_above_hull_meV_per_atom": 45, "magnetic_order": "none"}, "notes_on_the_results": {"notes": ["The remaining notes are on the crystal's structure and ground state.", "Without spin–orbit coupling, a wide gap in r²SCAN of an oxide of Bi is typically within about 10% of the measured edge of absorption."]}, "run_times": {"this_property": ["r²SCAN DFPT Raman tensors and χ⁽²⁾ with their ground state (12 atoms, 3×3×3 k-mesh, 4×4×4 k-mesh for the density and further k-points of its own for the field's response): 56 s on 16 vCPUs (Intel Xeon)."]}}